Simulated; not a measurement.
{"formula": "ZnPd2Se3", "space_group": "P-3m1", "property": "band gap", "method": {"name": "HSE06, without phonons or spin–orbit coupling", "program": "dft", "known_error": "In our tests HSE06 closed several narrow gaps, of up to 0.3 eV, and an optical one of 0.75 eV. A zero can also be false where the real crystal has a lower symmetry."}, "notes": ["The calculation keeps the crystal's symmetry, so it could miss a gap that needs orbitals or charges to order, or atoms to pair."], "values": {"band_gap_eV": 0.0}, "structure": {"cell": {"a": 7.417, "c": 4.915}, "sites": [["Zn", "2d", "1/3", "2/3", 0.36], ["Pd", "1a", 0, 0, 0], ["Pd", "3e", 0.5, 0, 0], ["Se", "6i", 0.1763, 0.8237, 0.7378]], "relaxed_in": "r²SCAN", "starting_structure": "a calculated one from the Alexandria database"}, "ground_state": {"method": "r²SCAN", "program": "dft", "energy_above_hull_meV_per_atom": 173, "band_gap_eV": 0.0, "magnetic_order": "none"}, "run_times": {"this_property": ["HSE06 single point with band energies (12 atoms, 72 k-points, bands at 6 k-points): 63 s on 16 vCPUs (Intel Xeon).", "HSE06 single point (12 atoms, 72 k-points): 41 s on 16 vCPUs (Intel Xeon).", "Together these used 28 vCPU-minutes."]}}